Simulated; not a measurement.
{"formula": "K2MoCl4F2", "space_group": "P-1", "property": "relaxed structure and formation energy", "method": {"name": "r²SCAN+U (U = 2.7 eV on Mo)", "program": "dft", "known_error": "On oxides and halides with a U in our tests, it missed measured formation enthalpies by 0.03 eV per atom and volumes by 1% on average. Its competing phases and elements may have used any of our builds. Put on one zero, their energies agreed within 0.13 meV per atom in nine of ten, but about one magnetic run in fifty ended in another state."}, "notes": ["A learned potential took the relaxation's first steps, and DFT finished it. No distortion of lower symmetry was looked for, except any that an order of spins or orbitals brings, so the crystal may be unstable against one.", "The hull is built from a list of measured and predicted phases of these elements, in the same method. Most of those were relaxed by a learned potential and then loosely by DFT, which in a few left the potential's cell as it was.", "The energies of the metals with a U, and of O₂, F₂ and Cl₂, each have a shift that is fitted to measured formation enthalpies.", "In our tests on fluorides of Cr and Co, the method favoured the metal's higher valence by about 0.2 eV per metal atom, which bears on the energy above the hull.", "A label such as Cl1 counts that element's sites, in the structure's order.", "The formation energy is relative to bcc K, Mo's fitted energy, Cl₂'s fitted energy and F₂'s fitted energy.", "Our list of phases has no other structure of this formula, so none was compared.", "Its gap is called direct or indirect in the zone of the magnetic cell, which is twice as large as the crystal's primitive cell and folds its bands.", "The gap in r²SCAN+U may be too narrow, but a U on Mo or W can also open a gap in a crystal that is really a metal.", "r²SCAN+U can choose the wrong magnetic order, or give one to a crystal that really has none.", "With a U, an order of the d orbitals can distort a crystal far more than it really does."], "caution": "Some of these results are doubtful; see the notes after them.", "values": {"formation_energy_eV_per_atom": -2.098, "energy_above_hull_meV_per_atom": 10, "band_gap_eV": 1.66, "gap_is_direct": false, "least_direct_gap_eV": 1.7, "density_g_per_cm3": 2.82, "volume_Å3_per_atom": 23.19, "magnetic_order": "antiferromagnetic", "kind_of_order_is_decided_in_this_method": true, "net_moment_μB_per_formula_unit": 0.0, "dimensions_of_bonding": 3, "is_polar": false, "nearest_neighbours_Å": {"Mo–F": 1.94, "Mo–Cl": 2.38, "K–F": 2.75}, "neighbours": {"K": "2 F at 2.75 and 2.87 Å (94° apart) and 7 Cl at 3.16 to 3.45 Å [1 more Cl at 3.95 Å]", "Mo": "2 F at 1.94 Å (180° apart) and 4 Cl (2 at 2.38 and 2 at 2.45 Å) [MoF₂Cl₄ octahedron]", "Cl1": "1 Mo at 2.45 Å and 4 K at 3.16 to 3.41 Å", "Cl2": "1 Mo at 2.38 Å and 3 K (1 at 3.19, 1 at 3.30 and 1 at 3.45 Å)", "F": "1 Mo at 1.94 Å and 2 K at 2.75 and 2.87 Å"}, "shortest_distances_of_other_pairs_Å": {"K–K": 3.85, "K–Mo": 3.87}, "lowest_mixture_of_other_formulas": [{"formula": "K3MoCl6", "space_group": "P2_1/c", "share_of_atoms": 0.37, "formation_energy_eV_per_atom": -1.911, "structure_is_from": "the Materials Project"}, {"formula": "K2MoCl6", "space_group": "I4/m", "share_of_atoms": 0.333, "formation_energy_eV_per_atom": -1.664, "structure_is_from": "our own calculations"}, {"formula": "KMoF6", "space_group": "P-1", "share_of_atoms": 0.296, "formation_energy_eV_per_atom": -2.852, "structure_is_by_analogy": true}], "energy_above_that_mixture_meV_per_atom": 10}, "structure": {"cell": {"a": 5.614, "b": 6.421, "c": 6.46, "alpha": 66.29, "beta": 78.23, "gamma": 84.88}, "sites": [["K", "2i", 0.338, 0.2873, 0.371], ["Mo", "1a", 0, 0, 0], ["Cl", "2i", 0.1947, 0.8152, 0.3363], ["Cl", "2i", 0.2127, 0.3444, 0.8907], ["F", "2i", 0.2608, 0.9077, 0.8063]], "relaxed_in": "r²SCAN+U (U = 2.7 eV on Mo)", "before_relaxation": {"source": "a calculated one from the Alexandria database", "space_group": "C2/m", "cell": {"a": 11.205, "b": 7.152, "c": 5.717, "beta": 103.39}, "sites": [["K", "4i", 0.3266, 0, 0.6909], ["Mo", "2a", 0, 0, 0], ["Cl", "8j", 0.0947, 0.2441, 0.8063], ["F", "4i", 0.1452, 0, 0.2738]]}}, "notes_on_the_results": {"notes": ["The crystal's relaxation began in space group C2/m with 9 atoms in the primitive cell, and didn't keep that symmetry.", "Occupations of the d shells' natural orbitals, out of 1 for each spin, with U = 2.7 eV on Mo: Mo, majority 0.98 × 2, 0.42, 0.33, 0.26 and minority 0.37, 0.30, 0.19, 0.15, 0.14.", "The electrons with a U may settle in several states, and this is the lowest that a search found in this cell. The orbitals with a U have less symmetry than the starting structure, and the atoms were free to follow."]}, "run_times": {"relaxation_and_ground_state": ["The learned potential PET-MAD, first guess at the structure, which DFT may not use (9 atoms): 12 s on 4 vCPUs (AMD EPYC).", "r²SCAN+U single point, 23 runs: from 7 s (9 atoms, 36 k-points, light settings) to 99 s (9 atoms, 96 k-points, spin-polarised, light settings) on 4 vCPUs (Intel Xeon), summing to 10 min.", "r²SCAN+U single point, 6 runs (spin-polarised): from 23 s (9 atoms, 210 k-points) to 36 s (18 atoms, 48 k-points, light settings) on 16 vCPUs (Intel Xeon), summing to 3.1 min.", "r²SCAN+U search for the lowest filling of the orbitals, 3 runs (spin-polarised, light settings): from 35 s (18 atoms, 9 k-points) to 4.8 min (9 atoms, 12 k-points) on 4 vCPUs (Intel Xeon), summing to 7.7 min.", "r²SCAN+U relaxation, 5 runs (spin-polarised): from 12 s (9 atoms, 48 k-points, 5 steps) to 71 s (18 atoms, 24 k-points, 11 steps) on 16 vCPUs (Intel Xeon), summing to 2.8 min.", "r²SCAN+U single point with band energies, 2 runs (18 atoms, 108 k-points, spin-polarised): 33 s (bands at 108 k-points) and 60 s (bands at 96 k-points) on 16 vCPUs (Intel Xeon).", "Together these used 3.2 vCPU-hours."]}}